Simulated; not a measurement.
{"formula": "CuFe2Cl6", "space_group": "Cc", "property": "Bader charges", "method": {"name": "r²SCAN+U+rVV10 (U = 2.5 eV on Fe), with Bader's analysis of the density", "program": "our DFT code", "known_error": "In our tests on over 100 crystals, our DFT code's and VASP's mean charges of an element differed by 0.01 e in the median, and by about 0.3 e at most, in perchlorates, where our DFT code's match a calculation with all the electrons."}, "notes": ["Sites are numbered by element in the order of the structure's list, and are given only where an element's atoms differ by 0.05 e or more.", "A Bader charge is not an oxidation state: in a salt it's usually smaller, and in an alloy it also counts how the atoms share the space.", "Our own script averages the atoms' charges, and gives any maximum of the density on a bond between two like atoms of a non-metal or metalloid to those atoms.", "The remaining notes are on the crystal's structure and ground state.", "r²SCAN binds monovalent Cu in halides too weakly against divalent Cu and the metal, by 0.3 to 0.5 eV for each Cu atom in our tests against measurement. So it makes the real CuCl, CuBr and CuI unstable, and halides with less Cu too stable.", "r²SCAN+U+rVV10 can choose the wrong magnetic order, or give one to a crystal that really has none.", "With a U, an order of the d orbitals can distort a crystal far more than it really does."], "caution": "The crystal's structure or ground state is in some doubt; see the notes after the results.", "structure": {"cell": {"a": 12.822, "b": 11.415, "c": 6.241, "beta": 109.68}, "sites": [["Cu", "4a", 0, 0.166, 0], ["Fe", "4a", 0.1974, 0.4103, 0.0454], ["Fe", "4a", 0.3021, 0.0965, 0.4359], ["Cl", "4a", 0.1136, 0.096, 0.335], ["Cl", "4a", 0.1239, 0.2419, 0.8551], ["Cl", "4a", 0.125, 0.4225, 0.3425], ["Cl", "4a", 0.368, 0.0764, 0.1352], ["Cl", "4a", 0.3706, 0.2615, 0.6417], ["Cl", "4a", 0.3859, 0.4065, 0.1594]], "relaxed_in": "r²SCAN+U+rVV10 (U = 2.5 eV on Fe)", "starting_structure": "a calculated one from the Alexandria database"}, "values": {"mean_charges_e": {"Cu": 0.95, "Fe": 1.36, "Cl": -0.61}, "charges_of_unlike_sites_e": {"Cl1": -0.58, "Cl2": -0.58, "Cl3": -0.65, "Cl4": -0.66, "Cl5": -0.6, "Cl6": -0.6}, "mean_basin_volumes_Å3": {"Cu": 12.6, "Fe": 12.9, "Cl": 29.4}}, "ground_state": {"method": "r²SCAN+U+rVV10", "program": "our DFT code", "energy_above_hull_meV_per_atom": 100, "magnetic_order": "antiferromagnetic"}, "notes_on_the_results": {"notes": ["The remaining notes are on the crystal's structure and ground state.", "The crystal's relaxation began in space group C2/c with 18 atoms in the primitive cell, and didn't keep that symmetry.", "In rougher runs, whose k-points may differ, another magnetic order lies only 1.0 meV per Cu or Fe atom below the one that is given, and has a gap in r²SCAN+U+rVV10 that is about 0.3 eV narrower.", "The crystal has moments on Cu, which has no U, and in our tests on such compounds the gap in r²SCAN+U+rVV10 was typically a third of HSE06's."]}, "run_times": {"this_property": ["Our DFT code, r²SCAN+U+rVV10 single point with Bader charges (18 atoms, 96 k-points, spin-polarised): 6.0 min on 16 vCPUs (Intel Xeon)."]}}